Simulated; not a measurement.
{"formula": "K3YSb2Te6", "space_group": "C2/m", "property": "electric field gradients and quadrupole couplings", "method": {"name": "r²SCAN+rVV10", "program": "dft", "known_error": "In our tests on 74 crystals, 83 quadrupole couplings of various elements lay typically 10% from the measured ones, and within 25% four times in five, though small ones can be far off."}, "notes": ["The gradients are for atoms at rest. Vzz is the tensor's principal value of largest size. A coupling is the size of eQVzz/h, for the isotope's tabulated quadrupole moment Q (Stone, IAEA, INDC(NDS)-0833, 2021). A site's number counts its element's sites in the structure's order.", "Spin–orbit coupling is left out, which can move the gradients at and beside Sb and Te. In our tests it moved some heavy elements' by next to nothing, and Bi's in Bi₂Se₃ by over half.", "The remaining notes are on the crystal's structure and ground state.", "The gap in r²SCAN+rVV10 is typically 20 to 30% too narrow, by our tests.", "With spin–orbit coupling a gap in r²SCAN+rVV10 is usually too narrow, so it needn't be nearer the real one than the gap without."], "values": {"sites": {"K1": {"Vzz_1e21_V_per_m2": -1.06, "asymmetry": 0.16, "isotope": "39K", "quadrupole_coupling_size_MHz": 1.55, "highest_NQR_line_MHz": 0.778}, "K2": {"Vzz_1e21_V_per_m2": -1.0, "asymmetry": 0.14, "isotope": "39K", "quadrupole_coupling_size_MHz": 1.46, "highest_NQR_line_MHz": 0.733}, "Y": {"Vzz_1e21_V_per_m2": 1.42, "asymmetry": 0.04}, "Sb": {"Vzz_1e21_V_per_m2": -1.08, "asymmetry": 0.02, "Vzz_axis": "at 56° to its shortest bond (to Te)", "isotope": "121Sb", "quadrupole_coupling_size_MHz": 14.2, "highest_NQR_line_MHz": 4.26}, "Te1": {"Vzz_1e21_V_per_m2": -23.0, "asymmetry": 0.11}, "Te2": {"Vzz_1e21_V_per_m2": -23.1, "asymmetry": 0.13}}}, "structure": {"cell": {"a": 7.745, "b": 13.414, "c": 8.512, "beta": 107.65}, "sites": [["K", "2a", 0, 0, 0], ["K", "4g", 0, 0.3326, 0], ["Y", "2d", 0, 0.5, 0.5], ["Sb", "4h", 0, 0.1667, 0.5], ["Te", "4i", 0.2354, 0, 0.7096], ["Te", "8j", 0.237, 0.3327, 0.7091]], "relaxed_in": "r²SCAN+rVV10", "starting_structure": "a calculated one from the Alexandria database"}, "ground_state": {"method": "r²SCAN+rVV10", "program": "dft", "energy_above_hull_meV_per_atom": 2, "magnetic_order": "none"}, "notes_on_the_results": {"notes": ["By Löwdin's projections, Sb's p orbital along the axis of Vzz holds 0.87 electrons, and the two across it 0.85 each on average. These counts move charge from anions to cations, so they compare only between sites with like neighbours, and to about 0.03 electron. In our tests an imbalance of under 0.2 electron followed the gradient poorly."]}, "run_times": {"this_property": ["r²SCAN+rVV10 single point with electric field gradients (12 atoms, 100 k-points): 13 s on 16 vCPUs (AMD EPYC).", "r²SCAN+rVV10 single point (12 atoms, 100 k-points): 15 s on 16 vCPUs (AMD EPYC).", "Together these used 7.5 vCPU-minutes."]}}